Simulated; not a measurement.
{"formula": "Ni5GeB2", "space_group": "I4/mcm", "property": "electric field gradients and quadrupole couplings", "method": {"name": "r²SCAN", "program": "our DFT code", "known_error": "In our tests on 74 crystals, 83 quadrupole couplings of various elements lay typically 10% from the measured ones, and within 25% four times in five, though small ones can be far off."}, "notes": ["The gradients are for atoms at rest. Vzz is the tensor's principal value of largest size. A coupling is the size of eQVzz/h, for the isotope's tabulated quadrupole moment Q (Stone, IAEA, INDC(NDS)-0833, 2021). A site's number counts its element's sites in the structure's order."], "caution": "Some of these results are doubtful; see the notes after them.", "values": {"sites": {"Ni1": {"Vzz_1e21_V_per_m2": 1.9, "asymmetry": 0.0, "isotope": "61Ni", "quadrupole_coupling_size_MHz": 7.43, "highest_NQR_line_MHz": 3.71}, "Ni2": {"Vzz_1e21_V_per_m2": 2.85, "asymmetry": 0.82, "isotope": "61Ni", "quadrupole_coupling_size_MHz": 11.1, "highest_NQR_line_MHz": 6.16}, "Ge": {"Vzz_1e21_V_per_m2": 2.53, "asymmetry": 0.0, "isotope": "73Ge", "quadrupole_coupling_size_MHz": 12.0, "highest_NQR_line_MHz": 2.0}, "B": {"Vzz_1e21_V_per_m2": -0.18, "asymmetry": 0.79, "Vzz_axis": "at right angles to c", "isotope": "11B", "quadrupole_coupling_size_MHz": 0.174, "highest_NQR_line_MHz": 0.096}}}, "structure": {"cell": {"a": 5.51, "c": 10.231}, "sites": [["Ni", "4c", 0, 0, 0], ["Ni", "16l", 0.1707, 0.6707, 0.1316], ["Ge", "4a", 0, 0, 0.25], ["B", "8h", 0.3778, 0.8778, 0]], "relaxed_in": "r²SCAN", "starting_structure": "a calculated one from the Alexandria database"}, "ground_state": {"method": "r²SCAN", "program": "our DFT code", "energy_above_hull_meV_per_atom": 50, "magnetic_order": "none"}, "notes_on_the_results": {"notes": ["By Löwdin's projections, B's p orbital along the axis of Vzz holds 0.98 electrons, and the two across it 0.93 each on average. These counts move charge from anions to cations, so they compare only between sites with like neighbours, and to about 0.03 electron. In our tests an imbalance of under 0.2 electron followed the gradient poorly.", "The gradient at Ni1 and Ni2 is less sure than the known error says. In our repeats of gradients over 0.3 × 10²¹ V/m² that passed our other checks, our DFT code's and VASP's sizes differed by over a quarter at 17 of 48 sites of Ni and 12 of 44 of Ir, against 4% of all others.", "At Ni1, Ni2 and Ge, a coarser mesh of k-points may change the gradient by up to a quarter, or by 0.04 × 10²¹ V/m² where it is small.", "Where the asymmetry is near 1, Vzz's sign and axis say little."]}, "run_times": {"this_property": ["Our DFT code, r²SCAN single point with electric field gradients (16 atoms, 1,152 k-points): 28 s on 16 vCPUs (Intel Xeon).", "Our DFT code, r²SCAN single point with electric field gradients (16 atoms, 600 k-points): 58 s on 4 vCPUs (Intel Xeon).", "Our DFT code, r²SCAN single point (16 atoms, 600 k-points): 84 s on 4 vCPUs (Intel Xeon).", "Together these used 17 vCPU-minutes."]}}